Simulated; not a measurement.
{"formula": "Cu2ZnSnTe2Se2", "space_group": "C2", "property": "second-order optical susceptibility", "method": {"name": "r²SCAN perturbation theory to third order, for the electrons at low frequency with the ions held, on the structure from r²SCAN+rVV10", "program": "The DFT code, with our own scripts for the figures over directions", "known_error": "The error of these figures isn't known, since our tests against measurement counted no such run."}, "notes": ["The response has local fields but no excitons, and keeps r²SCAN's own gap, which is about 0.1 eV on its k-mesh, though a mesh can miss the band edges.", "Copper's filled 3d levels lie too high in r²SCAN, which often makes the gap far too narrow, so the electrons' response may be several times too large.", "Where a cation has a lone pair, as Pb, Bi and Sn can, r²SCAN can greatly overstate the polar distortion, as it did in PbTiO₃ and Sn₂P₂S₆.", "The remaining notes are on the crystal's structure and ground state.", "r²SCAN+rVV10 puts Cu's and Ag's filled d levels too high, so such a compound's gap is typically 0.6 to 1.1 eV too narrow, and can close."], "caution": "Some of these results are doubtful; see the notes after them.", "values": {"powder_d_pm_per_V": null, "largest_d_with_pump_and_harmonic_polarised_alike_pm_per_V": null}, "structure": {"cell": {"a": 13.128, "b": 5.882, "c": 5.869, "beta": 116.36}, "sites": [["Cu", "4c", 0.25, 0, 0.2766], ["Zn", "2a", 0, 0.5186, 0], ["Sn", "2b", 0, 0.9775, 0.5], ["Te", "4c", 0.1383, 0.2591, 0.8968], ["Se", "4c", 0.1333, 0.7389, 0.3715]], "relaxed_in": "r²SCAN+rVV10", "starting_structure": "a calculated one from the Open Quantum Materials Database"}, "ground_state": {"method": "r²SCAN+rVV10", "program": "dft", "energy_above_hull_meV_per_atom": 36, "magnetic_order": "none"}, "notes_on_the_results": {"notes": ["This run failed a check, so its figures are only in these notes, as calculated, and aren't given as values. In r²SCAN+rVV10 the gap is only 0.07 eV, under our limit of 0.3 eV, below which a response of third order may be far off. In r²SCAN+rVV10 the least direct gap is only 0.07 eV, under our limit of 0.7 eV, below which a response of third order depends strongly on the gap, and may not be converged.", "d = χ⁽²⁾/2 in pm/V, with x along a, y along b and z normal to both: d₁₆ = −7830, d₂₂ = −5940, d₁₄ = +3901, d₂₃ = −1042, and symmetry gives the rest.", "Kurtz and Perry's root mean square over orientations, as for a powder, is 7137 pm/V. With the pump and its harmonic polarised alike, d reaches 12450 pm/V, at θ = 72° from z and φ = 137° from x.", "The electrons' refractive index at low frequency is 3.793 for light polarised at θ = 8° from z and φ = 0° from x; 3.892 along b; 4.353 at θ = 82° from z and φ = 180° from x (x lies along a, and z is normal to a and b). Miller's ratio, the powder's d over the cube of the mean susceptibility of 15.2, is 2.047 pm/V. The run bounds its own numerical error at 83.3 pm/V in an entry of d.", "Spin–orbit coupling, which this response leaves out, closes the crystal's calculated gap, and if it closes the real one these values don't hold."]}, "run_times": {"this_property": ["r²SCAN DFPT Raman tensors and χ⁽²⁾ with their ground state (8 atoms, 4×4×4 k-mesh, 10×10×10 k-mesh for the density and further k-points of its own for the field's response): 36 min on 16 vCPUs (AMD EPYC)."]}}